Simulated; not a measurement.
{"formula": "Cs2MnSe2", "space_group": "Ibam", "property": "lattice thermal conductivity", "of": {"temperature_K": 600}, "method": {"name": "the phonons' Boltzmann equation with three-phonon, four-phonon and isotope scattering but none by spins, and wave-like tunnelling between branches, on forces from r²SCAN+rVV10", "program": "The DFT code, phono3py 4.13 and FourPhonon 1.3, with our own scripts for the force constants", "known_error": "In our tests near 300 K, some in PBEsol, crystals that were too anharmonic for this method or had imaginary modes came out at 0.3 to 4 times the measured value."}, "notes": ["The forces are those of the antiferromagnetic state that was calculated, at 0 K. Heat that the spins carry is left out, and so is their scattering of phonons. That scattering would lower the lattice's part, above all where the spins are disordered. In our test at 300 K, MnF₂, MnO and MnTe, and NiO and Fe₂O₃ with a U, came out at 0.7 to 1.4 times their measured conductivities, but Cr₂O₃ at 3.4 times.", "Wavevectors q are in the reciprocal axes of the conventional cell. After ≡ comes the shortest equivalent one.", "The remaining notes are on the crystal's structure and ground state.", "Without a U, the gap in r²SCAN+rVV10 of a compound with moments on an open d shell can be several times too narrow.", "r²SCAN+rVV10 can choose the wrong magnetic order, or give one to a crystal that really has none."], "caution": "Some of these results are doubtful; see the notes after them.", "structure": {"cell": {"a": 7.535, "b": 14.323, "c": 6.596}, "sites": [["Cs", "8j", 0.1612, 0.3512, 0], ["Mn", "4a", 0, 0, 0.25], ["Se", "8j", 0.1796, 0.0972, 0]], "relaxed_in": "r²SCAN+rVV10", "starting_structure": "a measured one from the Crystallography Open Database"}, "values": {"conductivity_W_per_m_K": null}, "ground_state": {"method": "r²SCAN+rVV10", "program": "dft", "energy_above_hull_meV_per_atom": 0, "magnetic_order": "antiferromagnetic"}, "notes_on_the_results": {"notes": ["The conductivity isn't settled, since in displacements as large as thermal motion's at 600 K the cubic forces are 37.0% of the harmonic ones, and we trust force constants of the lattice at rest only up to 30%. The fitted force constants give no imaginary phonon.", "Its phonons' widths are on average 8.8% of their frequencies, where we trust this perturbation theory only up to 8%. The solution itself came to 0.44 W/(m K), as a mean over directions. That and the figures below may be far off, and count as no values. In our tests, crystals that were too anharmonic mostly came out at 0.4 to 0.9 times their measured conductivities, but CuI at 4 times. The force constants were fitted to the forces in 128 randomly displaced supercells, with Born charges found by perturbation theory with PBEsol+U, on the crystal as relaxed in that, with a U of 3.9 eV on Mn.", "By direction, the solution came to 0.35 W/(m K) along a, 0.24 along b and 0.71 along c.", "The heat capacity is 1.16 MJ/(m³ K). In displacements as large as classical thermal motion's, the cubic forces are 37% of the harmonic ones. The strongest bonds set that figure, which says little of a loosely held atom. Over all the modes, most of which carry little heat, the phonons' widths are on average 8.8% of their frequencies. Four-phonon collisions make 18% of the scattering of those that carry the heat.", "Half of the heat is carried by phonons below 25 cm⁻¹, and nine tenths below 89, in a spectrum that reaches 231 and whose widest gap runs from 120 to 152. Half is carried by free paths of over 5.2 nm, in modes that hold 1.8% of the heat capacity. Half is carried by phonons that are faster than 1.5 km/s, and half by those that live longer than 2.7 ps. These medians follow whichever modes still carry the heat, so more scattering can raise them. Those figures are of the mean over directions. In the worst one, half of the heat is carried by modes that hold 0.79% of the heat capacity, and the carriers' velocities have a median component that way of 1.0 km/s, and their lifetimes a median of 2.0 ps. In the best, those are 1.3%, 1.3 km/s and 2.5 ps.", "By frequency, in steps of 20 cm⁻¹ from zero, the shares of the heat are 39, 34, 10, 6, 4 and 4%, with 4% above 120. By branch, counted from the lowest at each wavevector, the first 6 carry 26, 25, 21, 2, 2 and 1%, and the other 24 together 23%.", "These are the 8 modes with the largest shares of the heat on this mesh of 990 wavevectors, each with its number of equivalent wavevectors, its frequency, speed and lifetime, and their joint share: branch 3 at q = (0, 0, 1/11), ×2, 15 cm⁻¹, 3.3 km/s, 13 ps, 2.0%; branch 3 at q = (0, 1/5, 1/11), ×4, 16 cm⁻¹, 2.8 km/s, 10 ps, 1.9%; branch 3 at q = (1/9, 1/5, 1/11), ×8, 21 cm⁻¹, 2.7 km/s, 5.5 ps, 1.8%; branch 3 at q = (1/9, 0, 1/11), ×4, 20 cm⁻¹, 3.0 km/s, 6.7 ps, 1.5%; branch 2 at q = (0, 2/5, 1/11), ×4, 15 cm⁻¹, 3.1 km/s, 6.8 ps, 1.3%; branch 2 at q = (0, 0, 1/11), ×2, 7 cm⁻¹, 1.6 km/s, 34 ps, 1.2%; branch 1 at q = (1/9, 1/5, 0), ×4, 8 cm⁻¹, 1.6 km/s, 16 ps, 1.0%; branch 2 at q = (0, 3/5, 1/11), ×4, 15 cm⁻¹, 3.2 km/s, 5.5 ps, 1.0%. The modes nearest Γ also stand for the longer waves that the mesh misses, so their shares, and those of the lowest frequencies, depend on the mesh. The four-phonon rates are sampled at random, so the lifetime and share of a mode that is scattered mostly that way can be far off.", "It would be 19% higher without four-phonon scattering, the same with one isotope of each element, and 5% lower by relaxation times, which treat every collision as resisting the flow. Tunnelling between modes gives 27% of it, or 0.12 W/(m K), which is left out of the shares of the heat above. Our own correction for the longest sound waves, which phono3py's mesh samples poorly, gives 6% of the conductivity. In grains of 100 nm, whose walls scatter every phonon, it is 0.41 W/(m K), or 93% as much. That includes 0.12 W/(m K) of tunnelling, which was calculated again with the walls' scattering added to the modes' widths. Of the heat in those grains, tunnelling aside, half is carried below 27 cm⁻¹ and nine tenths below 92, and the lowest three branches carry 70%. With tunnelling, the conductivity within such a grain is 0.33 W/(m K) along a, 0.24 along b and 0.66 along c. Tunnelling isn't calculated again for the mean values without four-phonon scattering and with one isotope of each element, but is held at 0.12 W/(m K).", "By the fitted force constants, the lowest optical mode at Γ is 46 cm⁻¹, moving the atoms mostly along b, with 90% of its kinetic energy on Cs; and the lowest mode of the waves that double the cell, at the zone-boundary point q = (0, 0, 1) ≡ (0, 1, 0), is 4 cm⁻¹, moving the atoms mostly along c, with 52% of its kinetic energy on Cs, 36% on Se and 12% on Mn. Under 40 cm⁻¹ the fit can be off by tens of cm⁻¹, and can hide a weak instability. A mode can be low because its atoms are heavy, so these shares needn't show which atom is held most loosely.", "At 600 K its phonons are strongly damped. Heat then also shifts their frequencies, which is left out, and can change the value by a third or more.", "In its harmonic spectrum, by frozen waves, a mode at Γ or on the zone's boundary is too soft, beside the calculation's noise, to be sure of its frequency or that it's real."]}, "run_times": {"this_property": ["Drawing of randomly displaced supercells: 1 s on 4 vCPUs (AMD EPYC).", "r²SCAN+rVV10 single point, 132 runs (spin-polarised): from 14 s (40 atoms, 4 k-points) to 60 s (50 atoms, 9 k-points) on 16 vCPUs (AMD EPYC), summing to 60 min.", "PBEsol+U single point (10 atoms, 32 k-points, spin-polarised): 16 s on 4 vCPUs (AMD EPYC).", "PBEsol+U relaxation (10 atoms, 32 k-points, spin-polarised, 5 steps): 31 s on 4 vCPUs (AMD EPYC).", "PBEsol+U relaxation (10 atoms, 120 k-points, spin-polarised, 2 steps): 14 s on 16 vCPUs (AMD EPYC).", "PBEsol+U single point with band energies (10 atoms, 120 k-points, bands at 61 k-points, spin-polarised): 23 s on 16 vCPUs (AMD EPYC).", "PBEsol+U single point with band energies (10 atoms, 120 k-points, bands at 11 k-points, spin-polarised): 34 s on 4 vCPUs (AMD EPYC).", "PBEsol+U DFPT permittivity and Born charges with their ground state (10 atoms, 48 k-points, further k-points of its own for the field's response, spin-polarised): 39 s on 16 vCPUs (AMD EPYC).", "phono3py and FourPhonon, phonon Boltzmann transport with three-phonon scattering and randomly sampled four-phonon processes, after a fit of force constants to given forces (10 atoms, 990 three-phonon q-points): 3.7 min on 16 vCPUs (AMD EPYC).", "Together these used 17 vCPU-hours."]}}